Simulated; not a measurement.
{"title": "Infrared bands before and after a step. First ligand exchange, on β-Si₃N₄(0001) with 6.0 NH₂ and 6.0 NH per nm²: Hf(NMe₂)₄ binds at N–H and loses NMe₂ as HNMe₂", "sort": "first ligand exchange", "process": "Steps of this sort occur in a precursor's half-cycle of atomic layer deposition. These molecules and this surface are one of many combinations that were calculated for comparison, and need not be a working process.", "equation": "N–H* + Hf(NMe₂)₄ → N–Hf(NMe₂)₃* + HNMe₂", "notation": "A star marks what is bound to the surface. NMe₂ is dimethylamido.", "surface": "β-Si₃N₄(0001) with 6.0 NH₂ and 6.0 NH per nm²", "molecules": ["Hf(NMe₂)₄, tetrakis(dimethylamido)hafnium (TDMAH)", "HNMe₂, dimethylamine"], "series": [{"series": "on several surfaces: Hf(NMe₂)₄ binds at X–H and loses NMe₂ as HNMe₂", "what_changes": "the surface", "here": "β-Si₃N₄(0001) with 6.0 NH₂ and 6.0 NH per nm²"}, {"series": "on β-Si₃N₄(0001) with 6.0 NH₂ and 6.0 NH per nm²: M(NMe₂)₄ binds at N–H and loses NMe₂ as HNMe₂", "what_changes": "the central atom M", "here": "Hf"}, {"series": "on β-Si₃N₄(0001) with 6.0 NH₂ and 6.0 NH per nm²: HfL₄ binds at N–H and loses L as HL", "what_changes": "the ligand L", "here": "NMe₂"}, {"series": "on β-Si₃N₄(0001) with 6.0 NH₂ and 6.0 NH per nm²: a precursor of Hf binds at N–H and loses NMe₂ as HNMe₂", "what_changes": "the rest of the precursor", "here": "Hf(NMe₂)₄"}, {"series": "on β-Si₃N₄(0001) with 6.0 NH₂ and 6.0 NH per nm²: Hf(NMe₂)₄ loses one NMe₂ after another, the first as it arrives from the gas", "what_changes": "the number of ligands already lost", "here": 0}], "method": {"structures": "The slab was cut from the bulk crystal, with five atomic planes. Its lowest layers are held at the bulk's places, and their cut bonds are capped with H. Its top was annealed with the learned potential PET-MAD-S 1.6, and r²SCAN+rVV10 then chose among several forms. The cell has r²SCAN+rVV10's own lattice constants. The crystal's own narrow channels run straight through the slab, to its held back. A learned potential (or in a few steps a rule) proposed the step's product, and r²SCAN+rVV10 in our DFT code relaxed it and the surface before the step. Lower forms may exist. The periodic cell is 13.16 by 13.16 Å at 120°, with about 10 Å of vacuum along z. For this record each method relaxed all but the 60 held atoms again, in that same cell, by our quasi-Newton optimiser on VASP's forces, to 0.015 eV/Å unless a doubt says otherwise.", "dft": "Plane-wave PAW DFT in VASP 6.6.1, with a cutoff of 520 eV, the Γ point alone, Gaussian smearing of 0.01 eV, a dipole correction, and no spin unless a note says so. A value is r²SCAN+rVV10's unless it names another method.", "vibrations": "Each method's force constants are from central differences of its forces, at ±0.03 Å, or ±0.015 Å for an H on C, N, O, F or another H. Only the atoms whose positions are listed move: the added and the reacting groups, some other groups whose bond to H the step stretches, shortens or turns, and some of the atoms that hold them. The others are held in place, and atoms that a translation of the slab relates share their constants.", "bands": "A band gathers nearby modes with one assignment, and gives their summed intensity and their mean wavenumber, weighted by the intensities of r²SCAN+rVV10's modes. Another method's modes, and those with every moving H replaced by D, are matched by overlap, and left out where that is poor. Modes under 300 cm⁻¹ aren't given, nor the slab's own, nor most that are dark because like groups move out of phase. A band's coupling is the kinetic energy that the held neighbours would have as free masses, as a share of its own. It's stated from 4%, where the band is less sure, and the band is left out from 8%, or from 30% for a ligand's own motion. Some that are given still lie among the slab's own phonons, and would mix with them.", "assignments": "Our code makes the assignments, by each bond's share of the potential energy and the bends' kinetic energies. Shares are rough for bends, and for bonds in a ring or a bridge, so a name with a share under half is unsure too. “On” lists a group's bonded neighbours, and a dash says nothing of a bond's order. Symmetric and antisymmetric compare a bridge's bonds to like atoms, and otherwise the like bonds of the atom that is named first. A skeletal bend changes the directions of the named atom's bonds to heavy atoms. Its share is scaled down above 1100 cm⁻¹, where such motion is mostly recoil. A group is called hydrogen-bonded if its H points towards a C, N, O or F within 2.2 Å, and weakly so within 2.6 Å. Those limits are 2.3 and 2.9 Å for a heavier chalcogen or halogen, and 1.8 and 2.05 Å for a hydride. A force constant is the Cartesian one between the bond's two atoms, along the bond, and not a valence one.", "intensities": "An intensity is the usual double-harmonic one, per mole of cells, for only the named directions of the field. The normal one is from the slope of the whole cell's dipole, so it includes the slab's screening, and is that for a field in the vacuum. That slope is found from the forces in fields of ±0.1 V/Å in PBEsol, and otherwise from the displacements. The in-plane one sums both directions, from PBEsol's Born charges by perturbation theory, with no dipole correction. These are rough on so few k-points, and what their sum misses zero by is taken off the slab's own heavy atoms. ", "anharmonicity": "“With anharmonicity” is an estimate for stretches of H, which takes each bond as a Morse oscillator whose exponent is from DFT's forces at ±0.06 Å, with one exponent for all of a carbon's H. It's rough for hydrogen-bonded groups."}, "known_errors": ["Against 27 measured bands of groups on oxides and nitrides, mostly as powders or films, r²SCAN+rVV10's wavenumbers (with anharmonicity for stretches of H, and otherwise harmonic) are a median 1.5% off, or 27 cm⁻¹, with 11 too high. 25 are within 6%, and the worst is 9% off. Of 24 differences of 20 cm⁻¹ or more between like bands, 19 have the right sign, and their median error is 60%. 2 more measured bands couldn't be matched with a calculated one. 1 hadn't finished, and couldn't turn the verdict. That missed our marks, which were a median of 2.5%, nine in ten within 6%, four signs in five, and differences to 50%.", "Intensities weren't checked on surfaces. In 21 measured bands of 8 small gases, r²SCAN+rVV10's are a median 18% off, and lie between 0.7 and 1.6 times the measured ones, which are themselves unsure by 10 to 20%.", "The former's intensities of over 10 km/mol changed by a median of under 1% (at most 87%).", "The former's intensities of over 10 km/mol changed by a median 3% (at most 25%).", "Wavenumbers are unscaled, and are for this one structure at rest, with its periodic images moving in phase. Overtones, Fermi resonances, line widths, temperature, other conformers and sites, and coupling to groups that are held are all left out."], "before_the_step": {"moving_atoms": "Si₅N₆H₁₁", "modes_given": "29 of 66", "bands": [{"assignment": "antisymmetric N–H stretch of weakly hydrogen-bonded NH₂ on Si", "at": "N134 N135 N143 N144 N152", "modes": 5, "harmonic_per_cm": {"r²SCAN+rVV10": 3600, "rev-vdW-DF2": 3491, "PBEsol": 3509}, "with_anharmonicity_per_cm": 3442, "harmonic_with_D_per_cm": 2654, "bond_Å": {"r²SCAN+rVV10": 1.011, "rev-vdW-DF2": 1.021, "PBEsol": 1.023}, "force_constant_eV_per_Å2": 41.8, "hydrogen_bond": "2.24 Å from H to N"}, {"assignment": "symmetric N–H stretch of weakly hydrogen-bonded NH₂ on Si", "at": "N134 N135 N143 N144 N152", "modes": 5, "harmonic_per_cm": {"r²SCAN+rVV10": 3498, "rev-vdW-DF2": 3392, "PBEsol": 3367}, "with_anharmonicity_per_cm": 3340, "harmonic_with_D_per_cm": 2529, "normal_intensity_km_per_mol": {"r²SCAN+rVV10": 0.0, "rev-vdW-DF2": 0.1, "PBEsol": 10}, "bond_Å": {"r²SCAN+rVV10": 1.011, "rev-vdW-DF2": 1.021, "PBEsol": 1.023}, "force_constant_eV_per_Å2": 41.8, "hydrogen_bond": "2.24 Å from H to N"}, {"assignment": "N–H stretch of weakly hydrogen-bonded NH on two Si", "at": "N97", "modes": 1, "harmonic_per_cm": {"r²SCAN+rVV10": 3394, "rev-vdW-DF2": 3260, "PBEsol": 3162}, "with_anharmonicity_per_cm": 3221, "harmonic_with_D_per_cm": 2479, "bond_Å": {"r²SCAN+rVV10": 1.021, "rev-vdW-DF2": 1.032, "PBEsol": 1.04}, "force_constant_eV_per_Å2": 38.1, "hydrogen_bond": "2.24 Å from H to N"}, {"assignment": "scissor of NH₂ on Si", "at": "N134 N135 N143 N144 N152", "modes": 5, "harmonic_per_cm": {"r²SCAN+rVV10": 1532, "rev-vdW-DF2": 1483, "PBEsol": 1445}, "range_per_cm": [1522, 1536], "by_field_per_cm": {"normal": 1536, "in_plane": 1524}, "harmonic_with_D_per_cm": 1151}, {"assignment": "bend of NH on two Si", "at": "N97", "modes": 1, "harmonic_per_cm": {"r²SCAN+rVV10": 1224, "rev-vdW-DF2": 1199, "PBEsol": 1197}, "harmonic_with_D_per_cm": 1054}, {"assignment": "antisymmetric Si–N stretch of NH on two Si", "at": "N97", "coupling_percent": 5, "modes": 1, "harmonic_per_cm": {"r²SCAN+rVV10": 950, "rev-vdW-DF2": 927, "PBEsol": 931}, "bond_Å": {"r²SCAN+rVV10": 1.709, "rev-vdW-DF2": 1.718, "PBEsol": 1.718}, "force_constant_eV_per_Å2": 20.4}, {"assignment": "rock of NH₂ on Si", "at": "N134 N135 N143 N144 N152", "modes": 5, "harmonic_per_cm": {"r²SCAN+rVV10": 878, "rev-vdW-DF2": 864, "PBEsol": 873}, "range_per_cm": [870, 909], "by_field_per_cm": {"normal": 900, "in_plane": 877}, "harmonic_with_D_per_cm": 702}, {"assignment": "Si–N stretch of NH₂ on Si", "at": "N134 N135 N143 N144 N152", "mixed_with": "motion of the slab's own bonds (14%)", "modes": 5, "harmonic_per_cm": {"r²SCAN+rVV10": 834, "rev-vdW-DF2": 809, "PBEsol": 824}, "range_per_cm": [824, 848], "by_field_per_cm": {"normal": 848, "in_plane": 831}, "harmonic_with_D_per_cm": 791, "bond_Å": {"r²SCAN+rVV10": 1.728, "rev-vdW-DF2": 1.741, "PBEsol": 1.732}, "force_constant_eV_per_Å2": 20.2}, {"assignment": "bend of NH on two Si", "at": "N97", "share_percent": 70, "modes": 1, "harmonic_per_cm": {"r²SCAN+rVV10": 781, "rev-vdW-DF2": 786}, "normal_intensity_km_per_mol": {"r²SCAN+rVV10": 0.1, "rev-vdW-DF2": 0.1}}], "strongest_left_out_for_their_coupling": ["torsion of NH₂ on Si", "wag of NH₂ on Si", "symmetric Si–N stretch of NH on two Si", "skeletal bend at Si on four N", "skeletal bend at NH on two Si"]}, "after_the_step": {"moving_atoms": "HfSi₅C₆H₂₈N₉", "modes_given": "83 of 147", "bands": [{"assignment": "antisymmetric N–H stretch of weakly hydrogen-bonded NH₂ on Si", "at": "N135", "modes": 1, "harmonic_per_cm": {"r²SCAN+rVV10": 3598, "rev-vdW-DF2": 3490, "PBEsol": 3503}, "with_anharmonicity_per_cm": 3438, "harmonic_with_D_per_cm": 2652, "bond_Å": {"r²SCAN+rVV10": 1.011, "rev-vdW-DF2": 1.02, "PBEsol": 1.022}, "force_constant_eV_per_Å2": 41.9, "hydrogen_bond": "2.34 Å from H to N"}, {"assignment": "less bonded N–H stretch of hydrogen-bonded NH₂ on Si", "at": "N134", "modes": 1, "harmonic_per_cm": {"r²SCAN+rVV10": 3575, "rev-vdW-DF2": 3467, "PBEsol": 3455}, "with_anharmonicity_per_cm": 3413, "harmonic_with_D_per_cm": 2628, "bond_Å": {"r²SCAN+rVV10": 1.01, "rev-vdW-DF2": 1.019, "PBEsol": 1.022}, "force_constant_eV_per_Å2": 42.2, "hydrogen_bond": "2.23 Å from H to N"}, {"assignment": "antisymmetric N–H stretch of NH₂ on Si", "at": "N144", "modes": 1, "harmonic_per_cm": {"r²SCAN+rVV10": 3571, "rev-vdW-DF2": 3462, "PBEsol": 3485}, "with_anharmonicity_per_cm": 3412, "harmonic_with_D_per_cm": 2630, "normal_intensity_km_per_mol": {"r²SCAN+rVV10": 0.7, "rev-vdW-DF2": 0.4, "PBEsol": 0.3}, "bond_Å": {"r²SCAN+rVV10": 1.013, "rev-vdW-DF2": 1.023, "PBEsol": 1.024}, "force_constant_eV_per_Å2": 41.3}, {"assignment": "antisymmetric N–H stretch of weakly hydrogen-bonded NH₂ on Hf and Si", "at": "N152", "share_percent": 80, "mixed_with": "N–H stretch of weakly hydrogen-bonded NH on two Si (20%)", "modes": 1, "harmonic_per_cm": {"r²SCAN+rVV10": 3528, "rev-vdW-DF2": 3419, "PBEsol": 3433}, "with_anharmonicity_per_cm": 3369, "harmonic_with_D_per_cm": 2594, "bond_Å": {"r²SCAN+rVV10": 1.016, "rev-vdW-DF2": 1.026, "PBEsol": 1.027}, "force_constant_eV_per_Å2": 39.9, "hydrogen_bond": "2.55 Å from H to C"}, {"assignment": "N–H stretch of weakly hydrogen-bonded NH on Hf and Si", "at": "N143", "modes": 1, "harmonic_per_cm": {"r²SCAN+rVV10": 3524, "rev-vdW-DF2": 3415, "PBEsol": 3414}, "with_anharmonicity_per_cm": 3364, "harmonic_with_D_per_cm": 2575, "bond_Å": {"r²SCAN+rVV10": 1.013, "rev-vdW-DF2": 1.023, "PBEsol": 1.025}, "force_constant_eV_per_Å2": 41.3, "hydrogen_bond": "2.41 Å from H to N"}, {"assignment": "N–H stretch of weakly hydrogen-bonded NH on two Si", "at": "N97", "share_percent": 80, "mixed_with": "antisymmetric N–H stretch of weakly hydrogen-bonded NH₂ on Hf and Si (20%)", "modes": 1, "harmonic_per_cm": {"r²SCAN+rVV10": 3520, "rev-vdW-DF2": 3410, "PBEsol": 3411}, "with_anharmonicity_per_cm": 3358, "harmonic_with_D_per_cm": 2573, "bond_Å": {"r²SCAN+rVV10": 1.012, "rev-vdW-DF2": 1.022, "PBEsol": 1.024}, "force_constant_eV_per_Å2": 41.2, "hydrogen_bond": "2.23 Å from H to N"}, {"assignment": "symmetric N–H stretch of weakly hydrogen-bonded NH₂ on Si", "at": "N135", "modes": 1, "harmonic_per_cm": {"r²SCAN+rVV10": 3503, "rev-vdW-DF2": 3397, "PBEsol": 3394}, "with_anharmonicity_per_cm": 3342, "harmonic_with_D_per_cm": 2534, "bond_Å": {"r²SCAN+rVV10": 1.011, "rev-vdW-DF2": 1.02, "PBEsol": 1.022}, "force_constant_eV_per_Å2": 41.9, "hydrogen_bond": "2.34 Å from H to N"}, {"assignment": "symmetric N–H stretch of NH₂ on Si", "at": "N144", "modes": 1, "harmonic_per_cm": {"r²SCAN+rVV10": 3483, "rev-vdW-DF2": 3377, "PBEsol": 3392}, "with_anharmonicity_per_cm": 3324, "harmonic_with_D_per_cm": 2519, "normal_intensity_km_per_mol": {"r²SCAN+rVV10": 0.8, "rev-vdW-DF2": 0.7, "PBEsol": 1.3}, "bond_Å": {"r²SCAN+rVV10": 1.013, "rev-vdW-DF2": 1.023, "PBEsol": 1.024}, "force_constant_eV_per_Å2": 41.3}, {"assignment": "symmetric N–H stretch of weakly hydrogen-bonded NH₂ on Hf and Si", "at": "N152", "modes": 1, "harmonic_per_cm": {"r²SCAN+rVV10": 3444, "rev-vdW-DF2": 3338, "PBEsol": 3353}, "with_anharmonicity_per_cm": 3286, "harmonic_with_D_per_cm": 2492, "normal_intensity_km_per_mol": {"r²SCAN+rVV10": 0.0, "rev-vdW-DF2": 0.0, "PBEsol": 0.0}, "bond_Å": {"r²SCAN+rVV10": 1.017, "rev-vdW-DF2": 1.027, "PBEsol": 1.028}, "force_constant_eV_per_Å2": 39.7, "hydrogen_bond": "2.55 Å from H to C"}, {"assignment": "N–H stretch of hydrogen-bonded NH₂ on Si", "at": "N134", "modes": 1, "harmonic_per_cm": {"r²SCAN+rVV10": 3386, "rev-vdW-DF2": 3267, "PBEsol": 3230}, "with_anharmonicity_per_cm": 3206, "harmonic_with_D_per_cm": 2456, "bond_Å": {"r²SCAN+rVV10": 1.019, "rev-vdW-DF2": 1.03, "PBEsol": 1.034}, "force_constant_eV_per_Å2": 38.5, "hydrogen_bond": "2.14 Å from H to N"}, {"assignment": "C–H stretch of CH₃ on N", "at": "C179 C188 C190", "modes": 3, "harmonic_per_cm": {"r²SCAN+rVV10": 3078, "rev-vdW-DF2": 2997, "PBEsol": 3007}, "range_per_cm": [3068, 3093], "by_field_per_cm": {"normal": 3082, "in_plane": 3076}, "with_anharmonicity_per_cm": 2949, "harmonic_with_D_per_cm": 2273, "normal_intensity_km_per_mol": {"r²SCAN+rVV10": 17, "rev-vdW-DF2": 14, "PBEsol": 7.3}, "in_plane_intensity_km_per_mol": {"PBEsol": 59}, "bond_Å": {"r²SCAN+rVV10": 1.092, "rev-vdW-DF2": 1.101, "PBEsol": 1.103}, "force_constant_eV_per_Å2": 29.5}, {"assignment": "antisymmetric C–H stretch of CH₃ on N", "at": "C161 C163 C181", "modes": 3, "harmonic_per_cm": {"r²SCAN+rVV10": 3063, "rev-vdW-DF2": 2982, "PBEsol": 2999}, "range_per_cm": [3059, 3076], "with_anharmonicity_per_cm": 2927, "harmonic_with_D_per_cm": 2264, "normal_intensity_km_per_mol": {"r²SCAN+rVV10": 4.0, "rev-vdW-DF2": 3.0, "PBEsol": 4.9}, "in_plane_intensity_km_per_mol": {"PBEsol": 62}, "bond_Å": {"r²SCAN+rVV10": 1.094, "rev-vdW-DF2": 1.103, "PBEsol": 1.104}, "force_constant_eV_per_Å2": 29.2}, {"assignment": "C–H stretch of CH₃ on N", "at": "C188 C190", "share_percent": 66, "mixed_with": "antisymmetric C–H stretch of CH₃ on N (32%)", "modes": 3, "harmonic_per_cm": {"r²SCAN+rVV10": 2948, "rev-vdW-DF2": 2862, "PBEsol": 2874}, "range_per_cm": [2945, 2955], "with_anharmonicity_per_cm": 2818, "harmonic_with_D_per_cm": 2177, "normal_intensity_km_per_mol": {"r²SCAN+rVV10": 180, "rev-vdW-DF2": 210, "PBEsol": 71}, "in_plane_intensity_km_per_mol": {"PBEsol": 93}, "bond_Å": {"r²SCAN+rVV10": 1.102, "rev-vdW-DF2": 1.112, "PBEsol": 1.114}, "force_constant_eV_per_Å2": 27.0}, {"assignment": "antisymmetric C–H stretch of CH₃ on N", "at": "C161 C163 C179", "modes": 3, "harmonic_per_cm": {"r²SCAN+rVV10": 2934, "rev-vdW-DF2": 2847, "PBEsol": 2865}, "range_per_cm": [2911, 2966], "by_field_per_cm": {"normal": 2956, "in_plane": 2931}, "with_anharmonicity_per_cm": 2801, "harmonic_with_D_per_cm": 2171, "normal_intensity_km_per_mol": {"r²SCAN+rVV10": 20, "rev-vdW-DF2": 15, "PBEsol": 120}, "in_plane_intensity_km_per_mol": {"PBEsol": 160}, "bond_Å": {"r²SCAN+rVV10": 1.104, "rev-vdW-DF2": 1.113, "PBEsol": 1.115}, "force_constant_eV_per_Å2": 26.5}, {"assignment": "symmetric C–H stretch of CH₃ on N", "at": "C161 C163 C179 C181", "modes": 4, "harmonic_per_cm": {"r²SCAN+rVV10": 2908, "rev-vdW-DF2": 2827, "PBEsol": 2836}, "range_per_cm": [2890, 2933], "by_field_per_cm": {"normal": 2922, "in_plane": 2906}, "with_anharmonicity_per_cm": 2776, "harmonic_with_D_per_cm": 2094, "normal_intensity_km_per_mol": {"r²SCAN+rVV10": 79, "rev-vdW-DF2": 41, "PBEsol": 64}, "in_plane_intensity_km_per_mol": {"PBEsol": 580}, "bond_Å": {"r²SCAN+rVV10": 1.104, "rev-vdW-DF2": 1.113, "PBEsol": 1.114}, "force_constant_eV_per_Å2": 26.6}, {"assignment": "C–H stretch of CH₃ on N", "at": "C188 C190", "share_percent": 79, "mixed_with": "symmetric C–H stretch of CH₃ on N (21%)", "modes": 2, "harmonic_per_cm": {"r²SCAN+rVV10": 2892, "rev-vdW-DF2": 2810, "PBEsol": 2820}, "range_per_cm": [2880, 2902], "by_field_per_cm": {"normal": 2880, "in_plane": 2893}, "with_anharmonicity_per_cm": 2762, "harmonic_with_D_per_cm": 2085, "normal_intensity_km_per_mol": {"r²SCAN+rVV10": 7.2, "rev-vdW-DF2": 6.0, "PBEsol": 6.2}, "in_plane_intensity_km_per_mol": {"PBEsol": 520}, "bond_Å": {"r²SCAN+rVV10": 1.107, "rev-vdW-DF2": 1.116, "PBEsol": 1.117}, "force_constant_eV_per_Å2": 25.7}, {"assignment": "scissor of NH₂ on Hf and Si", "at": "N152", "modes": 1, "harmonic_per_cm": {"r²SCAN+rVV10": 1575, "rev-vdW-DF2": 1533, "PBEsol": 1507}, "harmonic_with_D_per_cm": 1167}, {"assignment": "scissor of NH₂ on Si", "at": "N134 N135 N144", "modes": 3, "harmonic_per_cm": {"r²SCAN+rVV10": 1546, "rev-vdW-DF2": 1499, "PBEsol": 1466}, "range_per_cm": [1538, 1559], "harmonic_with_D_per_cm": 1157}, {"assignment": "antisymmetric deformation of CH₃ on N", "at": "C161 C163 C179 C181 C188 C190", "modes": 12, "harmonic_per_cm": {"r²SCAN+rVV10": 1478, "rev-vdW-DF2": 1433, "PBEsol": 1408}, "range_per_cm": [1453, 1502], "by_field_per_cm": {"normal": 1489, "in_plane": 1475}, "harmonic_with_D_per_cm": 1065, "normal_intensity_km_per_mol": {"r²SCAN+rVV10": 24, "rev-vdW-DF2": 23, "PBEsol": 44}, "in_plane_intensity_km_per_mol": {"PBEsol": 100}}, {"assignment": "umbrella of CH₃ on N", "at": "C161 C163 C179 C181 C188 C190", "modes": 6, "harmonic_per_cm": {"r²SCAN+rVV10": 1435, "rev-vdW-DF2": 1395, "PBEsol": 1369}, "range_per_cm": [1413, 1446], "harmonic_with_D_per_cm": 1079, "normal_intensity_km_per_mol": {"r²SCAN+rVV10": 0.7, "rev-vdW-DF2": 0.8, "PBEsol": 0.8}, "in_plane_intensity_km_per_mol": {"PBEsol": 5.2}}, {"assignment": "rock of CH₃ on N", "at": "C161 C163 C179 C181 C188 C190", "share_percent": 70, "modes": 3, "harmonic_per_cm": {"r²SCAN+rVV10": 1259, "rev-vdW-DF2": 1221, "PBEsol": 1211}, "range_per_cm": [1251, 1267], "by_field_per_cm": {"normal": 1265, "in_plane": 1258}, "normal_intensity_km_per_mol": {"r²SCAN+rVV10": 14, "rev-vdW-DF2": 14, "PBEsol": 13}, "in_plane_intensity_km_per_mol": {"PBEsol": 160}}, {"assignment": "antisymmetric N–C stretch of CH₃ on N", "at": "C161 C163 C179 C181", "share_percent": 78, "modes": 2, "harmonic_per_cm": {"r²SCAN+rVV10": 1169, "rev-vdW-DF2": 1144, "PBEsol": 1171}, "range_per_cm": [1166, 1173], "bond_Å": {"r²SCAN+rVV10": 1.447, "rev-vdW-DF2": 1.451, "PBEsol": 1.443}, "force_constant_eV_per_Å2": 20.2}, {"assignment": "bend of NH on two Si", "at": "N97", "share_percent": 69, "mixed_with": "antisymmetric Si–N stretch of NH on two Si (27%)", "modes": 1, "harmonic_per_cm": {"r²SCAN+rVV10": 1156, "rev-vdW-DF2": 1128, "PBEsol": 1113}, "harmonic_with_D_per_cm": 1044}, {"assignment": "rock of CH₃ on N", "at": "C161 C163 C179 C181 C188 C190", "share_percent": 76, "mixed_with": "antisymmetric N–C stretch of CH₃ on N (15%)", "modes": 10, "harmonic_per_cm": {"r²SCAN+rVV10": 1119, "rev-vdW-DF2": 1090, "PBEsol": 1088}, "range_per_cm": [1068, 1156], "by_field_per_cm": {"normal": 1131, "in_plane": 1119}, "harmonic_with_D_per_cm": 910}, {"assignment": "bend of NH on Hf and Si", "at": "N143", "share_percent": 48, "mixed_with": "symmetric N–C stretch of CH₃ on N (26%)", "modes": 1, "harmonic_per_cm": {"r²SCAN+rVV10": 974, "rev-vdW-DF2": 953, "PBEsol": 946}}, {"assignment": "symmetric N–C stretch of CH₃ on N", "at": "C161 C163 C179 C181 C188 C190", "share_percent": 68, "modes": 3, "harmonic_per_cm": {"r²SCAN+rVV10": 971, "rev-vdW-DF2": 947, "PBEsol": 966}, "range_per_cm": [962, 997], "harmonic_with_D_per_cm": 834, "bond_Å": {"r²SCAN+rVV10": 1.449, "rev-vdW-DF2": 1.454, "PBEsol": 1.445}, "force_constant_eV_per_Å2": 19.8}, {"assignment": "twist of NH₂ on Hf and Si", "at": "N152", "share_percent": 47, "modes": 1, "harmonic_per_cm": {"r²SCAN+rVV10": 943, "rev-vdW-DF2": 922, "PBEsol": 918}}, {"assignment": "antisymmetric Si–N stretch of NH on two Si", "at": "N97", "share_percent": 54, "modes": 1, "harmonic_per_cm": {"r²SCAN+rVV10": 929, "rev-vdW-DF2": 907, "PBEsol": 902}, "normal_intensity_km_per_mol": {"r²SCAN+rVV10": 0.1, "rev-vdW-DF2": 1.9, "PBEsol": 4.7}, "bond_Å": {"r²SCAN+rVV10": 1.708, "rev-vdW-DF2": 1.716, "PBEsol": 1.714}, "force_constant_eV_per_Å2": 20.6}, {"assignment": "rock of NH₂ on Si", "at": "N134", "share_percent": 69, "modes": 1, "harmonic_per_cm": {"r²SCAN+rVV10": 924, "rev-vdW-DF2": 911, "PBEsol": 908}}, {"assignment": "Si–N stretch of NH on Hf and Si", "at": "N143", "share_percent": 55, "modes": 1, "harmonic_per_cm": {"r²SCAN+rVV10": 892, "rev-vdW-DF2": 869, "PBEsol": 869}, "bond_Å": {"r²SCAN+rVV10": 1.701, "rev-vdW-DF2": 1.714, "PBEsol": 1.711}, "force_constant_eV_per_Å2": 21.3}, {"assignment": "rock of NH₂ on Si", "at": "N144", "share_percent": 65, "modes": 1, "harmonic_per_cm": {"r²SCAN+rVV10": 889, "rev-vdW-DF2": 865, "PBEsol": 860}, "harmonic_with_D_per_cm": 735}, {"assignment": "Si–N stretch of NH₂ on Si", "at": "N134 N135", "share_percent": 74, "modes": 2, "harmonic_per_cm": {"r²SCAN+rVV10": 862, "rev-vdW-DF2": 838, "PBEsol": 846}, "harmonic_with_D_per_cm": 819, "bond_Å": {"r²SCAN+rVV10": 1.716, "rev-vdW-DF2": 1.727, "PBEsol": 1.721}, "force_constant_eV_per_Å2": 21.4}, {"assignment": "wag of NH₂ on Hf and Si", "at": "N152", "share_percent": 67, "modes": 1, "harmonic_per_cm": {"r²SCAN+rVV10": 836, "rev-vdW-DF2": 821, "PBEsol": 801}, "harmonic_with_D_per_cm": 677}, {"assignment": "rock of NH₂ on Si", "at": "N135", "share_percent": 61, "modes": 1, "harmonic_per_cm": {"r²SCAN+rVV10": 829, "rev-vdW-DF2": 814, "PBEsol": 815}, "harmonic_with_D_per_cm": 669}, {"assignment": "Si–N stretch of NH₂ on Si", "at": "N144", "share_percent": 79, "mixed_with": "motion of the slab's own bonds (16%)", "coupling_percent": 4, "modes": 1, "harmonic_per_cm": {"r²SCAN+rVV10": 814, "rev-vdW-DF2": 785, "PBEsol": 794}, "harmonic_with_D_per_cm": 779, "bond_Å": {"r²SCAN+rVV10": 1.743, "rev-vdW-DF2": 1.757, "PBEsol": 1.753}, "force_constant_eV_per_Å2": 18.5}, {"assignment": "Si–N stretch of NH₂ on Hf and Si", "at": "N152", "modes": 1, "harmonic_per_cm": {"r²SCAN+rVV10": 792, "rev-vdW-DF2": 766, "PBEsol": 775}, "harmonic_with_D_per_cm": 770, "bond_Å": {"r²SCAN+rVV10": 1.76, "rev-vdW-DF2": 1.773, "PBEsol": 1.766}, "force_constant_eV_per_Å2": 16.8}, {"assignment": "Hf–N stretch of N on two C and Hf", "at": "N162 N180", "share_percent": 37, "mixed_with": "rock of CH₃ on N (30%)", "coupling_percent": 6, "modes": 1, "harmonic_per_cm": {"r²SCAN+rVV10": 528, "rev-vdW-DF2": 514, "PBEsol": 512}, "harmonic_with_D_per_cm": 465, "bond_Å": {"r²SCAN+rVV10": 2.058, "rev-vdW-DF2": 2.067, "PBEsol": 2.057}, "force_constant_eV_per_Å2": 15.4}, {"assignment": "antisymmetric Hf–N stretch of N on two C and Hf", "at": "N162 N180 N189", "share_percent": 30, "mixed_with": "rock of CH₃ on N (29%)", "coupling_percent": 5, "modes": 1, "harmonic_per_cm": {"r²SCAN+rVV10": 521, "rev-vdW-DF2": 507, "PBEsol": 504}, "harmonic_with_D_per_cm": 454, "bond_Å": {"r²SCAN+rVV10": 2.07, "rev-vdW-DF2": 2.08, "PBEsol": 2.07}, "force_constant_eV_per_Å2": 14.4}], "strongest_left_out_for_their_coupling": ["torsion of NH₂ on Si", "wag of NH₂ on Si", "Hf–N stretch of NH on Hf and Si", "bend of NH on Hf and Si", "symmetric Si–N stretch of NH on two Si", "torsion of CH₃ on N"]}, "difference_spectrum": {"about": "r²SCAN+rVV10's harmonic spectrum of the moving groups alone, after the step less before, for a field along the normal, with Gaussian lines 20 cm⁻¹ wide at half height. These are its largest peaks above 1030 cm⁻¹ that come from the bands given, each as the km/mol of one line of the same height. A band that only shifts makes a loss beside a gain, though one of the two can be too low or too weak to be listed. Gases aren't included. Nor are any groups that were held, whose intensities can change by as much or more, as an adsorbate screens or turns them.", "peaks": [{"per_cm": 3601, "mostly": "antisymmetric N–H stretch of weakly hydrogen-bonded NH₂ on Si"}, {"per_cm": 3575, "mostly": "less bonded N–H stretch of hydrogen-bonded NH₂ on Si"}, {"per_cm": 3524, "mostly": "antisymmetric N–H stretch of weakly hydrogen-bonded NH₂ on Hf and Si"}, {"per_cm": 3385, "mostly": "N–H stretch of hydrogen-bonded NH₂ on Si"}, {"per_cm": 3084, "gain": 15, "mostly": "C–H stretch of CH₃ on N"}, {"per_cm": 2945, "gain": 190, "mostly": "C–H stretch of CH₃ on N"}, {"per_cm": 1561, "mostly": "scissor of NH₂ on Si"}, {"per_cm": 1535, "mostly": "scissor of NH₂ on Si"}, {"per_cm": 1499, "gain": 13, "mostly": "antisymmetric deformation of CH₃ on N"}, {"per_cm": 1267, "mostly": "rock of CH₃ on N"}, {"per_cm": 1224, "mostly": "bend of NH on two Si"}, {"per_cm": 1158, "mostly": "bend of NH on two Si"}], "held_groups": "By PBEsol's forces in fields of ±0.1 V/Å, and with each bond as a local mode, the held bonds' stretches' summed normal intensity goes from 191 to 149 km/mol for 16 N–H."}, "run_times": ["r²SCAN+rVV10 relaxation in VASP, after a rough warm-up in PBEsol, 2 runs (159 to 186 atoms): 837 to 2,174 s each on 32 vCPUs (AMD EPYC).", "r²SCAN+rVV10 force constants and dipole derivatives by finite differences in VASP, after a rough warm-up in PBEsol, 24 runs (159 to 186 atoms): 1,017 to 9,589 s each on 32 vCPUs (AMD EPYC, Intel Xeon).", "rev-vdW-DF2 relaxation in VASP, after a rough warm-up in PBEsol, 2 runs (159 to 186 atoms): 1,133 to 3,189 s each on 16 vCPUs (AMD EPYC, Intel Xeon).", "rev-vdW-DF2 force constants and dipole derivatives by finite differences in VASP, after a rough warm-up in PBEsol, 18 runs (159 to 186 atoms): 921 to 14,461 s each on 16 vCPUs (AMD EPYC, Intel Xeon).", "PBEsol relaxation in VASP, after a rough warm-up in PBEsol, 2 runs (159 to 186 atoms): 748 to 2,917 s each on 16 vCPUs (AMD EPYC).", "PBEsol force constants and dipole derivatives by finite differences in VASP, after a rough warm-up in PBEsol, 18 runs (159 to 186 atoms): 555 to 8,731 s each on 16 vCPUs (AMD EPYC, Intel Xeon).", "PBEsol Born charges by perturbation theory in VASP, after a rough warm-up in PBEsol, 2 runs (159 to 186 atoms): 4,001 to 9,989 s each on 16 vCPUs (AMD EPYC).", "PBEsol forces in two fields along the normal in VASP, after a rough warm-up in PBEsol, 2 runs (159 to 186 atoms): 367 to 608 s each on 16 vCPUs (AMD EPYC)."]}